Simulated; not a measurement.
{"formula": "BeCdSn2P4", "space_group": "I-4", "property": "vacancy", "of": {"defect": "Cd vacancy", "ends_as": "Be on Cd's site beside a vacancy of Be", "charge": 0}, "method": {"name": "r²SCAN supercell, relaxed in a fixed cell", "program": "dft", "known_error": "In 25 pure metals the vacancy's energy was 0.3 eV from the measured one on average and up to 1.1 eV off, and five vacancies other than O's in compounds with a gap were 0.2 to 1.1 eV too low; no alloy or metallic compound was checked, and of magnetic compounds only two oxides, whose O vacancies were 0.3 and 0.9 eV too high."}, "notes": ["It is in a supercell of 64 atoms that repeats every 11.3 Å.", "In the compound the chemical potential of Cd is at most its element's, and wherever it is lower, the vacancy costs less by as much.", "This functional tends to spread holes that may really be localised, with a distortion and a deep level, and no starting structure was made to localise a single one.", "Only the neutral defect was calculated, though in a crystal with a gap a charged one may cost less.", "The values leave out spin–orbit coupling.", "The remaining notes are on the crystal's structure and ground state.", "The gap in r²SCAN is typically 20 to 30% too narrow, by our tests."], "caution": "Some of these results are doubtful; see the notes after them.", "structure": {"cell": {"a": 5.638, "c": 11.347}, "sites": [["Be", "2a", 0, 0, 0], ["Cd", "2c", 0, 0.5, 0.25], ["Sn", "2b", 0, 0, 0.5], ["Sn", "2d", 0, 0.5, 0.75], ["P", "8g", 0.2232, 0.2279, 0.8858]], "relaxed_in": "r²SCAN", "starting_structure": "a calculated one from the Open Quantum Materials Database"}, "values": {"formation_energy_with_its_atom_put_in_its_element_eV": 2.82, "the_same_with_no_atom_moved_eV": 3.47, "element_as": "hcp Cd (space group P6_3/mmc)", "change_of_net_moment_muB": 0.0}, "ground_state": {"method": "r²SCAN", "program": "dft", "energy_above_hull_meV_per_atom": 28, "magnetic_order": "none"}, "notes_on_the_results": {"notes": ["Relaxing moves the nearest atoms: 4 P by 0.26 to 0.36 Å inwards. One Be atom moves into the empty site and leaves its own, so the defect is an antisite beside a vacancy of Be. The distances that shorten by 0.4 Å or more, to under 3.6 Å, are 1 Be–P from 6.20 to 2.25 Å, 1 Be–P from 4.74 to 2.27 Å, 1 Be–P from 4.89 to 2.28 Å and 1 P–P from 4.04 to 3.55 Å.", "The crystal's gap in r²SCAN is 1.17 eV, and the vacancy leaves 2.0 holes in the valence band or near it. Electrons or holes crowd the band of so small a cell, and an estimate of that, 0.17 eV, has been taken off the energy. Even so, the vacancy's energy can lie 0.5 eV from a lone one's.", "A learned potential (PET-OMat) gave DFT its first guess, and found no other low minimum by pushing the atoms around this vacancy. Two further starting structures for DFT had a new bond between two of the vacancy's anions. Those gave no clearly lower form. The potential also relaxed nearby atoms of other elements into the empty site. Only its lowest result was a further starting structure for DFT, with one Be moved in from 4.0 Å away. That led to the lowest form. No run began with a new bond between the anions around the site that the Be left, which might lower the form with the moved Be. A form with the site still empty could persist behind a barrier, which wasn't calculated. Such a search can miss a still lower form. Also relaxed: the same site from its first guess, 0.24 eV higher (its largest move is P's 0.24 Å); the same site from a starting structure with bonded anions, 0.30 eV higher (its largest move is P's 1.45 Å and its shortest new contact is P–P at 2.32 Å). Part of that comparison is only on the relaxation's coarser k-points."]}, "run_times": {"this_property": ["The learned potential PET-OMat, relaxations of a supercell with a vacancy (63 atoms, 1 defect position): 23 s on 16 vCPUs (Intel Xeon).", "r²SCAN relaxation in a fixed cell, 3 runs (63 atoms, 9 k-points): from 18 s (4 steps) to 49 s (7 steps) on 16 vCPUs (AMD EPYC), summing to 1.9 min.", "r²SCAN single point, 8 runs (63 atoms): from 14 s (9 k-points) to 60 s (9 k-points, spin-polarised) on 16 vCPUs (AMD EPYC), summing to 5.4 min.", "r²SCAN single point, 2 runs (8 atoms): 7 s (72 k-points) and 10 s (128 k-points) on 4 vCPUs (AMD EPYC).", "r²SCAN relaxation in a fixed cell, 2 runs (9 k-points, 4 steps): 58 s (63 atoms) and 80 s (64 atoms) on 16 vCPUs (Intel Xeon).", "r²SCAN single point, 5 runs (63 atoms): from 98 s to 7.8 min (both of those: 9 k-points, spin-polarised) on 4 vCPUs (Intel Xeon), summing to 19 min.", "Together these used 3.9 vCPU-hours.", "Its runs, timed or not, include those on the perfect crystal, but not any shared ones behind its element's energy.", "Besides those, the learned potential PET-OMat, relaxations with an atom of another element moved into the empty site: 3 min on 16 vCPUs (Intel Xeon), for 64 vacancies at once."]}}